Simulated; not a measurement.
{"formula": "GeO2", "space_group": "Ama2", "property": "Seebeck coefficient against doping and temperature", "of": {"carriers": "holes"}, "method": {"name": "Boltzmann equation at a constant relaxation time, on r²SCAN's bands with spin–orbit coupling", "program": "The DFT code and BoltzTraP2 26.3.1", "known_error": "In our only tests with gaps over 1 eV in r²SCAN, on three oxides and TiCoSb, whose gaps reach 2.2 eV, it fell short of all 14 measured coefficients, typically by a third. Our checks add no k-points between the lines that a note describes, so a value can occasionally be off by several times what they show, above all where many bands cross near an edge, as in a supercell."}, "notes": ["Each mass is that of one parabolic band with as many holes and the same conductivity or Seebeck coefficient.", "The values without an axis are for grains of all orientations side by side.", "While one sign of carrier conducts, the coefficient depends on how the relaxation time changes with energy, and not on its length. The second set of values has scattering in proportion to the density of states, which in doped crystals missed measurements by more, nearly always falling short, and sometimes had the wrong sign.", "Doping only moves the Fermi level in the static crystal's bands, which is crude at 10²¹ per cm³. Phonon drag and polarons are left out, and whether the crystal can be so doped or so heated isn't calculated.", "The remaining notes are on the crystal's structure and ground state.", "The gap in r²SCAN is typically 20 to 30% too narrow, by our tests."], "caution": "Some of these results are doubtful; see the notes after them.", "values": {"net_doping_per_cm3": [1e+18, 1e+19, 1e+20, 1e+21], "seebeck_coefficient_microvolt_per_K": {"300 K": [787, 588, 393, 214], "600 K": [879, 681, 483, 287], "900 K": [917, 719, 520, 323]}, "seebeck_coefficient_with_scattering_by_density_of_states_microvolt_per_K": {"300 K": [676, 478, 282, 100], "600 K": [806, 608, 410, 219], "900 K": [878, 680, 482, 288]}, "seebeck_coefficient_by_axis_microvolt_per_K": {"a": {"300 K": [798, 600, 405, 229], "600 K": [890, 691, 493, 297], "900 K": [921, 723, 524, 326]}, "b": {"300 K": [766, 567, 372, 193], "600 K": [868, 669, 471, 276], "900 K": [910, 711, 513, 316]}, "c": {"300 K": [791, 593, 396, 211], "600 K": [869, 671, 473, 275], "900 K": [917, 718, 520, 323]}}, "conductivity_over_relaxation_time_1e18_per_ohm_m_s": {"300 K": [0.0024, 0.024, 0.24, 2.1], "600 K": [0.0013, 0.013, 0.13, 1.3], "900 K": [0.001, 0.01, 0.1, 0.98]}, "conductivity_over_relaxation_time_by_axis_1e18_per_ohm_m_s": {"a": {"300 K": [0.0034, 0.034, 0.33, 2.9], "600 K": [0.0021, 0.021, 0.2, 2.0], "900 K": [0.0016, 0.016, 0.16, 1.6]}, "b": {"300 K": [0.0022, 0.022, 0.22, 1.8], "600 K": [0.0011, 0.011, 0.11, 1.0], "900 K": [0.00077, 0.0077, 0.077, 0.74]}, "c": {"300 K": [0.0017, 0.017, 0.17, 1.5], "600 K": [0.0009, 0.009, 0.09, 0.85], "900 K": [0.00066, 0.0066, 0.066, 0.64]}}, "fermi_level_below_the_valence_band_top_eV": {"300 K": [-0.17, -0.11, -0.05, 0.01], "600 K": [-0.42, -0.3, -0.18, -0.06], "900 K": [-0.68, -0.5, -0.32, -0.14]}, "conductivity_mass_in_electron_masses": {"300 K": [12, 12, 12, 14], "600 K": [21, 21, 21, 22], "900 K": [28, 28, 28, 29]}, "seebeck_mass_in_electron_masses": {"300 K": [9.7, 9.7, 9.8, 11], "600 K": [9.9, 9.9, 9.9, 9.8], "900 K": [8.9, 8.9, 8.9, 8.8]}, "highest_power_factor_over_relaxation_time_1e10_W_per_m_K2_s": {"300 K": 9.4, "600 K": 10, "900 K": 10}, "doping_at_that_power_factor_per_cm3": {"300 K": 1e+21, "600 K": 1e+21, "900 K": 1e+21}, "seebeck_coefficient_at_that_power_factor_microvolt_per_K": {"300 K": 214, "600 K": 287, "900 K": 323}, "gap_of_these_bands_eV": 4.48}, "structure": {"cell": {"a": 8.597, "b": 8.957, "c": 5.077}, "sites": [["Ge", "8c", 0.0637, 0.1642, 0], ["O", "4a", 0, 0, 0.1516], ["O", "4b", 0.25, 0.1524, 0.8664], ["O", "8c", 0.0639, 0.3032, 0.2396]], "relaxed_in": "r²SCAN", "starting_structure": "a calculated one from the Alexandria database"}, "ground_state": {"method": "r²SCAN", "program": "dft", "energy_above_hull_meV_per_atom": 80, "magnetic_order": "none"}, "notes_on_the_results": {"notes": ["The holes are so heavy that they may hop rather than move in bands, which the calculation assumes.", "The bands have a gap of 4.48 eV, against a gap of 4.48 eV without spin–orbit coupling.", "Within 0.3 eV of their top, the valence bands have maxima at the zone-boundary point k = (0, 1, 0) (one valley), at the zone-boundary point k = (0.5, 0, 0) (one valley, shared by 2 bands, 0.05 eV lower), at the zone-boundary point k = (0.5, 1, 0) (one valley, 0.06 eV lower), at the zone-boundary point k = (0, 0.5, 0.5) (2 valleys, in one spin–orbit branch, 0.12 eV lower) and further off at other points. Here k is in the reciprocal axes of the conventional cell. Valleys with a barrier of under 15 meV between them count as one. Where the coupling parts the spins, a valley that is named for a point may lie beside it. Where two bands cross, the interpolation can make the crossing look like a valley.", "The sums count the calculated bands' states within 1.2 eV of the band edges, with BoltzTraP2's limit on the Fermi function's argument (fd._FD_XMAX) set to 60. For the second set, our script finds the mean squared velocity at each energy in bins of 0.005 meV, on up to eight randomly shifted k-meshes.", "BoltzTraP2 interpolated the bands from 330 k-points that symmetry leaves distinct, and misses further points near the edges by about 1 meV. The crystal's lattice planes lie up to 8.6 Å apart, so each k-point near a band edge was put on a line of 12 across the zone, at right angles to those planes. As a check, the sums were repeated with lines of half as many, and with a Fourier series that is smoother from one line to the next, each time with other random shifts. That changes the given tables of Seebeck coefficients and conductivities by 5% or less, with a coefficient's size taken as at least 86 μV/K and at most 500.", "The highest power factor is sought among the dopings of 10¹⁷ to 10²¹ per cm³ that give the coefficient the carriers' own sign, and leave the Fermi level within 0.5 eV of the gap. At 300, 600 and 900 K it is still rising at one of those limits.", "The remaining notes are on the crystal's structure and ground state.", "The crystal lies 80 meV per atom above another structure of this formula, one from the Materials Project in space group P4_2/mnm."]}, "run_times": {"this_property": ["r²SCAN+SOC single point with band energies, 3 runs (12 atoms, 48 k-points): from 16 s (bands at 40 k-points) to 20 s (bands at 29 k-points) on 16 vCPUs, summing to 54 s.", "r²SCAN+SOC single point with band energies (12 atoms, 48 k-points, bands at 233 k-points): 59 s on 16 vCPUs (Intel Xeon).", "BoltzTraP2, band interpolation and Boltzmann transport, 3 runs (12 atoms, 28 bands): from 47 s to 62 s (both of those: 330 irreducible k-points) on 4 vCPUs (Intel Xeon), summing to 2.7 min.", "BoltzTraP2, band interpolation and search for valleys (12 atoms, 28 bands, 103 irreducible k-points): 3 s on 4 vCPUs (AMD EPYC).", "Together these used 41 vCPU-minutes."]}}